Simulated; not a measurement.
{"formula": "Ba3Al2O5Cl2", "space_group": "I2_13", "property": "refractive index and optical absorption", "method": {"name": "r²SCAN by independent particles, moved to HSE06's gap, without excitons, local fields, phonons or spin–orbit coupling", "program": "dft", "known_error": "In our tests on 54 crystals with direct gaps over 1.2 eV, it missed the refractive index measured below the gap by 3% on average, while Abbe numbers were about a quarter too high, and absorption near the edge was often only half the measured."}, "notes": ["The remaining notes are on the crystal's structure and ground state.", "The gap in r²SCAN is typically 20 to 30% too narrow, by our tests."], "structure": {"cell": {"a": 9.748}, "sites": [["Ba", "12b", 0.4062, 0, 0.25], ["Al", "8a", 0.0952, 0.0952, 0.0952], ["O", "8a", 0.4928, 0.4928, 0.4928], ["O", "12b", 0.1282, 0, 0.25], ["Cl", "8a", 0.3079, 0.3079, 0.3079]], "relaxed_in": "r²SCAN", "starting_structure": "a guess, made by putting other elements into another crystal's structure, and relaxing or resizing it with learned potentials"}, "values": {"refractive_index_at_long_wavelengths": 1.74, "electronic_permittivity": 3.04, "refractive_index_at_589_nm": 1.77, "abbe_number": 50, "onset_of_direct_absorption_at_1_per_μm_eV": 6.28, "onset_above_band_gap_eV": 0.41, "onset_of_direct_absorption_at_10_per_μm_eV": 6.88, "direct_absorption_at_589_nm_per_μm": 0, "efficiency_of_an_ideal_solar_cell_0.5_μm_thick_by_direct_absorption_percent": 0.0}, "ground_state": {"method": "r²SCAN", "program": "dft", "energy_above_hull_meV_per_atom": 0, "magnetic_order": "none"}, "notes_on_the_results": {"notes": ["Every transition is moved up by 0.91 eV, which makes the least direct gap 5.88 eV, as in HSE06. That is also its band gap, to within 0.02 eV.", "The transition across r²SCAN's least direct gap, at Γ, is weak: its Kane energy 2|p|²/m is 0.03 eV, as a mean over polarisations. That is summed over the 3 transitions within about 0.03 eV of the lowest. The first transition at that point whose mean Kane energy is 1 eV or more lies 0.32 eV higher.", "Direct absorption that is under 1 per μm, but can still matter in a thick piece, begins at the least direct gap of 5.88 eV.", "Up to 13 eV, the mean ε₂, smoothed by 0.1 eV, has a peak of 5.2 at 9.7 eV.", "The onsets share the error of HSE06's gap. In our tests on crystals other than halides to which it gave 4 to 6 eV, HSE06 missed 14 measured band gaps by 0.4 eV on average, nearly always too narrow, and 28 edges of absorption by as much, either way."]}, "run_times": {"this_property": ["HSE06 single point with band energies (24 atoms, 3×3×3 k-mesh, bands at 3 k-points): 44 s on 16 vCPUs (Intel Xeon).", "r²SCAN single point with independent-particle optics (24 atoms, 32 k-points, 200 bands, k·p interpolation between the k-points): 1.7 min on 4 vCPUs (Intel Xeon).", "r²SCAN single point with independent-particle optics (24 atoms, 32 k-points, 1 k-point for the optics, 84 empty bands): 43 s on 4 vCPUs (Intel Xeon).", "Together these used 21 vCPU-minutes."]}}